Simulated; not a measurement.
{"formula": "CuMoO3F2", "space_group": "P2_1/m", "property": "magnetic ordering temperature, exchange couplings and magnons", "method": {"name": "r²SCAN+U (U = 3 eV on Cu and 2.7 eV on Mo) fit to collinear orders' energies, with a classical Monte Carlo", "program": "The DFT code and UppASD 6.0.2", "known_error": "Our tests had too few crystals with such spins to give its error."}, "notes": ["The couplings are from the energies of collinear orders, with the relaxed crystal held. 17 runs were made, in cells of up to 28 atoms. The k-meshes have 28 to 56 points.", "The magnons are from linear spin-wave theory without anisotropy.", "Without a U, this fit gave KCuF₃ five times its measured temperature, so with spins on Cu its temperatures may be far too high.", "The Curie–Weiss temperature is much rougher than an ordering temperature, and can have the wrong sign where couplings compete.", "A coupling's neighbours are the number of such pairs that an atom of its first site has, on average.", "With the same couplings, quantum spins S would have mean-field and Curie–Weiss temperatures (S + 1)/S times as large as these classical ones.", "With a U the couplings and magnons may still be too strong. Classical spins order too low, which can hide that in the temperature.", "The remaining notes are on the crystal's structure and ground state.", "In our tests on ten oxides and oxychlorides of divalent Cu, the gap in r²SCAN with a U missed measured ones by 0.4 eV on average, and was from 1.0 too narrow to 0.4 too wide.", "r²SCAN+U can choose the wrong magnetic order, or give one to a crystal that really has none."], "structure": {"cell": {"a": 3.651, "b": 9.64, "c": 5.239, "beta": 105.89}, "sites": [["Cu", "2a", 0, 0, 0], ["Mo", "2e", 0.2177, 0.25, 0.5303], ["O", "2e", 0.7489, 0.25, 0.6228], ["O", "4f", 0.1275, 0.1108, 0.313], ["F", "4f", 0.3447, 0.1085, 0.8594]], "relaxed_in": "r²SCAN+U (U = 3 eV on Cu and 2.7 eV on Mo)", "starting_structure": "a calculated one from the Open Quantum Materials Database"}, "values": {"neel_temperature_K": 6.8, "mean_field_temperature_K": 9.1, "curie_weiss_temperature_K": 0.43, "model_keeps_the_order": true, "magnon_bandwidth_meV": 7.1, "fastest_magnon_speed_km_per_s": 2.2, "slowest_magnon_speed_km_per_s": 0.64, "mean_spins_with_what_they_induce_μB": {"Cu": 1.0}, "chief_couplings": [{"pair": "Cu–Cu", "distance_Å": 3.65, "neighbours": 2, "spins": "parallel", "J_meV": 0.15}, {"pair": "Cu–Cu", "distance_Å": 4.82, "neighbours": 2, "spins": "parallel", "J_meV": 0.46}, {"pair": "Cu–Cu", "distance_Å": 5.24, "neighbours": 2, "spins": "opposed", "J_meV": -0.06}, {"pair": "Cu–Cu", "distance_Å": 5.5, "neighbours": 2, "spins": "opposed", "J_meV": -0.01}, {"pair": "Cu–Cu", "distance_Å": 6.05, "neighbours": 4, "spins": "parallel", "J_meV": 0.0}, {"pair": "Cu–Cu", "distance_Å": 7.12, "neighbours": 4, "spins": "opposed", "J_meV": -0.25}, {"pair": "Cu–Cu", "distance_Å": 7.32, "neighbours": 4, "spins": "opposed", "J_meV": 0.01}]}, "ground_state": {"method": "r²SCAN+U", "program": "dft", "energy_above_hull_meV_per_atom": 0, "magnetic_order": "antiferromagnetic"}, "notes_on_the_results": {"notes": ["They are fitted to E = −Σ J e·e over pairs of unit vectors, so a positive J favours parallel spins. There are 7 couplings, out to 7.3 Å, which take in those of longer bonds. The fit has no separate term for one bond within that reach. The fit misses the energies by 0.00 meV per spin, where those energies span 2.3 meV per spin.", "All of one atom's couplings add up to: Cu +2.36 meV. In such a sum each counts as positive where it favours this order. In the model, parallel spins lie 1.1 meV per spin above this order, with the structure held.", "In the model this order is stable against every small turn, so no spiral, canting or other order lies lower."]}, "run_times": {"this_property": ["r²SCAN+U single point, 15 runs (28 atoms, spin-polarised): from 12 s (28 k-points) to 30 s (32 k-points) on 16 vCPUs (AMD EPYC), summing to 4.4 min.", "r²SCAN+U single point, 2 runs (14 atoms, 56 k-points, spin-polarised): 24 to 27 s each on 4 vCPUs (AMD EPYC).", "UppASD, classical Heisenberg Monte Carlo temperature scan with the model's ground state and spin waves (4 spins and 40 couplings per cell, supercells of some thousands of spins): 34 s on 16 vCPUs (AMD EPYC).", "Together these used 82 vCPU-minutes."]}}